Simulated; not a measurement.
{"formula": "Ti2Pd9Sb", "space_group": "P4/mmm", "property": "Mössbauer parameters", "of": {"nucleus": "121Sb"}, "method": {"name": "r²SCAN", "program": "dft", "known_error": "In our tests its isomer shifts missed 16 measured ones by 0.5 mm/s on average, and its quadrupole couplings missed 83 measured ones of various elements, three of them Sb's, by 10% in the median."}, "notes": ["The parameters are for atoms at rest. Velocities are for the γ ray of 37.13 keV. The coupling is eQVzz, for the ground level's tabulated quadrupole moment Q of −543 mb (Stone, IAEA, INDC(NDS)-0833, 2021).", "The isomer shift is against InSb, from the density at the nucleus by a straight line that is fitted to the measured shifts of 16 sites. In our tests that line put InSb itself at +0.47 mm/s, and not at zero. How well it ranks similar crystals hasn't been tested.", "Spin–orbit coupling is left out, which can move the gradients at and beside Sb. In our tests it moved some heavy elements' by next to nothing, and Bi's in Bi₂Se₃ by over half."], "structure": {"cell": {"a": 3.933, "c": 11.836}, "sites": [["Ti", "2g", 0, 0, 0.3368], ["Pd", "1c", 0.5, 0.5, 0], ["Pd", "2e", 0, 0.5, 0.5], ["Pd", "2h", 0.5, 0.5, 0.3379], ["Pd", "4i", 0, 0.5, 0.1776], ["Sb", "1a", 0, 0, 0]], "relaxed_in": "r²SCAN", "starting_structure": "a calculated one from the Alexandria database"}, "values": {"sites": {"Sb": {"isomer_shift_mm_per_s": 0.79, "quadrupole_coupling_mm_per_s": -1.43, "Vzz_1e21_V_per_m2": 3.27, "asymmetry": 0, "Vzz_axis": "along c"}}}, "ground_state": {"method": "r²SCAN", "program": "dft", "energy_above_hull_meV_per_atom": 22, "magnetic_order": "none"}, "notes_on_the_results": {"notes": ["By Löwdin's projections, Sb's valence shell holds 1.62 s and 3.29 p electrons, of which the p orbital along the axis of Vzz holds 1.10 electrons, and the two across it 1.09 each on average. These counts move charge from anions to cations, so they compare only between sites with like neighbours, and to about 0.03 electron. In our tests an imbalance of under 0.2 electron followed the gradient poorly. In a few test crystals an s electron was worth about −19 mm/s of shift, and a p electron +1."]}, "run_times": {"this_property": ["r²SCAN single point with electric field gradients (12 atoms, 1,014 k-points): 15 s on 16 vCPUs (AMD EPYC).", "r²SCAN single point with electric field gradients (12 atoms, 486 k-points): 35 s on 4 vCPUs (AMD EPYC).", "r²SCAN single point (12 atoms, 486 k-points): 49 s on 4 vCPUs (AMD EPYC).", "Together these used 9.6 vCPU-minutes."]}}